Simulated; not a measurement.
{"formula": "CaAg2InS4", "space_group": "I-42m", "property": "orbital make-up of the electronic states", "method": {"name": "r²SCAN, with Löwdin's projections of the states", "program": "our DFT code", "known_error": "In our tests on 61 crystals, our DFT code and VASP agreed within 0.05 eV on a centre and 1 point on a share nine times in ten, but another choice of orbitals often changes a share by 10 to 60% of itself, and typically moves a centre by 0.1 eV, or by 0.3 for an early metal's d and 0.7 for a metal's p."}, "notes": ["Our DFT code projects the states on free atoms' orbitals, made orthogonal by Löwdin's method, and our own script averages over energy, so counts and shares are approximate.", "A shell's centre is the mean energy of the middle 80% of its filled states, over all its element's atoms, and its marks are the means around their 10% and 90% points. Its count includes its share of the bonds, so a formally empty shell has one too.", "Energies are from the Fermi level, and states are counted down to −12 eV, or −17 for In 5s, In 5p and S 3p. A shell may have gaps between its marks, so its centre is a mean and needn't be a level. Weight in a distant band can pull a mark far out, and the centre too.", "Densities of states are of both spins, and are converged to about 5%, except beside narrow peaks and in dips. Those at the Fermi level are averaged over about 0.1 eV, so beside a steep edge they take in its tail.", "The rest of the states lies in shells that aren't named, such as most elements' outer s, or in no orbital, as between the atoms. Most metals' empty p shells aren't projected on, so their neighbours' counts and shares take in part of that weight.", "The empty d shell of Ca is projected on for the shares, and not for the counts.", "The d shell of Ca is wide enough to take in part of the neighbours' states, so its weight at the Fermi level can be too high.", "These states are calculated without spin–orbit coupling, which would split In 5p."], "structure": {"cell": {"a": 6.975, "c": 7.267}, "sites": [["Ag", "4d", 0, 0.5, 0.25], ["Ca", "2a", 0, 0, 0], ["In", "2b", 0, 0, 0.5], ["S", "8i", 0.1984, 0.1984, 0.289]], "relaxed_in": "r²SCAN", "starting_structure": "a calculated one from the Alexandria database"}, "values": {"filled_shells": {"Ag 4d": {"electrons_per_atom": 9.7, "centre_eV": -4.17, "lower_mark_eV": -5.4, "upper_mark_eV": -2.4}, "In 5s": {"electrons_per_atom": 1.0, "centre_eV": -6.93, "lower_mark_eV": -13.4, "upper_mark_eV": -3.7}, "In 5p": {"electrons_per_atom": 1.6, "centre_eV": null, "lower_mark_eV": null, "upper_mark_eV": -2.1}, "S 3p": {"electrons_per_atom": 4.9, "centre_eV": -3.0, "lower_mark_eV": -5.6, "upper_mark_eV": -1.2}}, "states_at_the_fermi_level_per_eV_per_atom": 0.16, "mean_states_per_eV_per_atom_in_ranges_from_the_fermi_level": {"−1.5 to 0 eV": 0.34, "−0.3 to 0 eV": 0.2, "0 to 0.3 eV": 0.16, "0 to 1.5 eV": 0.084}, "shares_at_the_fermi_level_percent": {"S 3p": 64, "Ag 4d": 26, "In 5p": 2, "In 5s": 1, "Ca 3d": 1, "the rest": 7}, "states_at_the_fermi_level_per_eV_per_atom_of_its_element": {"Ag 4d": 0.16, "Ca 3d": 0.006, "In 5s": 0.007, "In 5p": 0.024, "S 3p": 0.2}}, "ground_state": {"method": "r²SCAN", "program": "our DFT code", "energy_above_hull_meV_per_atom": 72, "magnetic_order": "none"}, "notes_on_the_results": {"notes": ["Part of In 5p lies far down, among the s bands, which pull its lower mark down to −12.9 eV, and can pull its centre too, which comes out at −6.66 eV, so neither is given as a value.", "Within 1.5 eV of the Fermi level the density of states, per eV and atom and averaged over about 0.1 eV, is highest (1.11) at the lower end of that range. Unaveraged, it is under 0.002, as in a gap or a very light band, from about +1.14 to +1.34 eV."]}, "run_times": {"this_property": ["Our DFT code, r²SCAN single point with density of states, 2 runs (8 atoms, 7×7×7 k-mesh, 13×13×13 k-mesh for the density of states): 22 s each on 16 vCPUs (AMD EPYC).", "Of these, the runs added for the analysis of the shells (methods run: r²SCAN) used 5.9 vCPU-minutes.", "Of these, the runs added for the analysis of the Fermi level (methods run: r²SCAN) used 5.9 vCPU-minutes.", "A calculation may also rest on runs that weren't added for it."]}}